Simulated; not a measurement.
{"formula": "SrPd4Sn4", "space_group": "I4/m", "property": "optical response and colour of a metal", "method": {"name": "r²SCAN", "program": "dft", "known_error": "In our tests on 21 metals, its reflectance near 633 nm missed the measured one by 4 percentage points in the median, but by 19 to 28 in copper, TiN and AuAl₂, and in an earlier test by 38 in VN."}, "notes": ["The spectrum is that of independent particles, without local fields or spin–orbit coupling. The free electrons' damping isn't calculated, but taken as 0.1 eV. The transitions between bands are smeared by 0.1 eV, and their lifetimes, which would smooth peaks and dips, are left out.", "A reflectance is a flat surface's at normal incidence, and the colour is that of its mirror reflection in daylight. They and ε are means over polarisations. The film is free-standing and has that mean ε, and the sunlight is AM1.5G. The sphere is far smaller than the wavelength, and a value for a range is a mean over photon energy.", "The lowest plasmon is taken as the first energy at which ε₁ rises through zero with an ε₂ under 2, or under 5 if that zero is sharp. The strongest peak of energy loss can lie far higher. Over 8 eV ε₁ often grazes zero, so the plasmon can be many eV wide, and another zero could have counted. Its energy hasn't been tested against measurement."], "values": {"unscreened_plasma_energy_of_free_electrons_eV": 2.41, "least_unscreened_plasma_energy_over_polarisations_eV": 2.02, "polarisation_of_plasmon_and_onset": "along c", "lowest_plasmon_eV": 10.59, "interband_onset_eV": null, "reflectance_percent": {"450 nm": 58, "550 nm": 62, "633 nm": 63, "650 nm": 63}, "permittivity_at_633_nm": {"ε1": -2.7, "ε2": 35}, "interband_ε2": {"0.5 eV": 20, "0.75 eV": 15, "1 eV": 17, "1.25 eV": 23, "1.5 eV": 26, "2 eV": 32, "3 eV": 10, "5 eV": 6.4}, "plasmonic_quality_−ε1/ε2_at_633_nm": 0.08, "colour_CIELAB": {"L*": 83, "a*": -1, "b*": 4, "C*": 4}, "sunlight_absorbed_by_an_opaque_piece_percent": 44, "daylight_through_a_10_nm_film_percent": 18, "width_of_hyperbolic_range_eV": 0.0, "absorption_of_a_small_sphere_in_water_um2_per_um3": {"400 to 700 nm": 16, "700 to 1350 nm": 3.0}, "mean_interband_ε2_from_800_to_2500_nm": 20}, "structure": {"cell": {"a": 9.128, "c": 5.128}, "sites": [["Sr", "2a", 0, 0, 0], ["Pd", "8h", 0.1757, 0.3221, 0], ["Sn", "8h", 0.1248, 0.6159, 0]], "relaxed_in": "r²SCAN", "starting_structure": "a calculated one from the Alexandria database"}, "ground_state": {"method": "r²SCAN", "program": "dft", "energy_above_hull_meV_per_atom": 94, "magnetic_order": "none"}, "notes_on_the_results": {"notes": ["The free electrons' plasma energy is 2.41 eV (2.0 across c and 3.0 along c). The plasmon is given for light polarised along c, where the crystal conducts best. That polarisation's ε₁ first rises through zero at 0.65 eV, but with an ε₂ of 24 that is too damped to count as a plasmon. The lowest zero that is sharp, or has little loss, is the plasmon at 10.59 eV.", "Up to 8 eV, the mean ε₂ of the transitions between bands has a local peak of 39 at 1.8 eV. For light polarised along c, the ε₂ of the transitions between bands is already over 1 at 0.3 eV, the lowest energy that is looked at, so no onset is given. A clear window, in which it stays under 1 just above the plasmon, is looked for only where the plasmon lies under 5 eV.", "At 633 nm, by axis, ε is 0.54 + 32i across c and −9.1 + 40i along c. Depending on the polarisation, it reflects 61% across c and 68% along c, a contrast of 7 points.", "The absorption of a small sphere of it in water has no strong, clear peak between 0.5 and 5 eV, but rises to 74 μm² per μm³ by 5 eV. The sphere's plasmon needs ε₁ near −3.5 and a small ε₂.", "From 0.49 eV to 0.65 eV, ε₁ is negative for one polarisation and positive for another, and that is the widest of several such stretches. But to count as hyperbolic it has to be larger in size than ε₂ in both, and no such range is 0.05 eV wide. Within that stretch it comes nearest at 0.58 eV, where ε is 6.1 + 18i across c and −8.3 + 25i along c."]}, "run_times": {"this_property": ["r²SCAN single point with independent-particle optics (9 atoms, 320 k-points, 80-point k-mesh for the optics, 155 bands, k·p interpolation between the k-points): 82 s on 4 vCPUs (AMD EPYC)."]}}